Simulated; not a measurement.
{"formula": "YZnCl5", "space_group": "C2/c", "property": "effective masses", "method": {"name": "r²SCAN+rVV10 without spin–orbit coupling or phonons, as the bare bands' conductivity masses, averaged over each edge's carriers at 300 K", "program": "The DFT code and BoltzTraP2 26.3.1", "known_error": "We have no test on bands as narrow as its holes', whose masses depend strongly on the functional, and whose real carriers often hop as small polarons, while in our tests the electrons' masses of 12 semiconductors were 8% off HSE06's."}, "notes": ["A carrier's mass is the harmonic mean over directions.", "The distance to the next band is the least at one k-point, among the states within 0.1 eV of the edge.", "The remaining notes are on the crystal's structure and ground state.", "The gap of a halide in r²SCAN+rVV10 is typically 25 to 35% too narrow, by our tests."], "caution": "The crystal's structure or ground state is in some doubt; see the notes after the results.", "values": {"electron_mass_mₑ": 1.1, "electron_masses_by_direction_mₑ": {"normal to the ab plane": 0.69, "along b": 0.88, "along a": 4.3}, "electron_density_of_states_mass_mₑ": 1.3, "effective_density_of_conduction_states_at_300_K_per_cm3": 3.5e+19, "conduction_bottom_at": "Γ", "distance_to_the_next_conduction_band_eV": 0.45, "hole_mass_mₑ": 4.3, "hole_masses_by_direction_mₑ": {"at 3° from the normal to the ab plane": 2.9, "at 3° from a": 5.2, "along b": 5.9}, "hole_density_of_states_mass_mₑ": 7.3, "effective_density_of_valence_states_at_300_K_per_cm3": 4.9e+20, "valence_top_at": "Γ", "distance_to_the_next_valence_band_eV": 0.0}, "structure": {"cell": {"a": 6.903, "b": 12.123, "c": 9.58, "beta": 112.53}, "sites": [["Y", "4a", 0, 0, 0], ["Zn", "4e", 0, 0.2741, 0.25], ["Cl", "4e", 0, 0.9095, 0.25], ["Cl", "8f", 0.2057, 0.1695, 0.1644], ["Cl", "8f", 0.146, 0.3931, 0.4491]], "relaxed_in": "r²SCAN+rVV10", "starting_structure": "a calculated one from the Alexandria database"}, "ground_state": {"method": "r²SCAN+rVV10", "program": "dft", "energy_above_hull_meV_per_atom": 38, "magnetic_order": "none"}, "notes_on_the_results": {"notes": ["The remaining notes are on the crystal's structure and ground state.", "The crystal's relaxation moved far from the starting structure."]}, "run_times": {"this_property": ["r²SCAN+rVV10 single point with band energies, 5 runs (14 atoms, 24 k-points): from 10 s (bands at 55 k-points) to 24 s (bands at 320 k-points) on 16 vCPUs (Intel Xeon), summing to 78 s.", "BoltzTraP2, band interpolation and Boltzmann transport (14 atoms, 11 bands, 545 irreducible k-points): 8 s on 4 vCPUs (AMD EPYC).", "Together these used 21 vCPU-minutes."]}}